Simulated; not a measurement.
{"formula": "C8H20N6NiS2", "space_group": "P-1", "property": "relaxed structure and formation energy", "method": {"name": "r²SCAN+rVV10", "program": "dft", "known_error": "On molecular and organic crystals with hydrogen in our tests, none with a Hubbard U, it put 14 formation energies 0.1 eV per atom below their measured enthalpies, and made volumes 5% too small, on average. Its competing phases and elements may have used any of our builds. Put on one zero, their energies agreed within 0.13 meV per atom in nine of ten, but about one magnetic run in fifty ended in another state."}, "notes": ["The hull is built from a list of measured and predicted phases of these elements, in the same method. Most of those were relaxed by a learned potential and then loosely by DFT, which in a few left the potential's cell as it was.", "In our tests the cohesive energies of 22 transition metals missed by 0.4 eV per atom on average, and a compound carries its elements' errors in proportion.", "The formation energy leaves out zero-point energy, which matters with so much hydrogen, and in our tests those of compounds rich in N–H bonds lay 0.06 to 0.19 eV per atom below their measured enthalpies.", "The cohesive energy is relative to free atoms, and not to free molecules.", "An organic compound can lie far above the hull and still keep, since its bonds change only over high barriers.", "The groups are judged by their atoms' distances, and leave out bonds to metals.", "A label such as C1 counts that element's sites, in the structure's order.", "The formation energy is relative to ferromagnetic fcc Ni, graphite, N₂ molecules, H₂ molecules and orthorhombic S₈.", "Our list of phases has no other structure of this formula, so none was compared."], "caution": "Some of these results are doubtful; see the notes after them.", "values": {"formation_energy_eV_per_atom": -0.097, "energy_above_hull_meV_per_atom": 200, "cohesive_energy_eV_per_atom": 4.1, "band_gap_eV": 1.74, "gap_is_direct": false, "least_direct_gap_eV": 1.76, "density_g_per_cm3": 1.66, "volume_Å3_per_atom": 8.74, "magnetic_order": "none", "covalent_groups_of_non_metals_per_formula_unit": {"C4H10N3S": 2}, "dimensions_of_bonding": 0, "is_polar": false, "nearest_neighbours_Å": {"N–H": 1.03, "C–H": 1.09, "C–N": 1.3, "N–N": 1.45, "C–S": 1.74, "Ni–N": 1.96}, "neighbours": {"Ni": "2 N at 1.96 Å (180° apart) and 2 S at 2.15 Å [NiN₂S₂ square]", "C1, C2 and C3": "3 H at 1.09 to 1.10 Å and 1 N at 1.45 to 1.48 Å", "C4": "2 N at 1.30 and 1.36 Å (118° apart) and 1 S at 1.74 Å", "N1": "1 N at 1.45 Å, 2 C at 1.48 Å and 1 Ni at 1.96 Å", "N2": "1 C at 1.30 Å and 1 N at 1.45 Å (C–N–N 114°)", "N3": "1 H at 1.03 Å and 2 C at 1.36 and 1.45 Å (C–N–C 123°)", "H1, H2, H3, H4, H5, H6, H7, H8 and H10": "1 C at 1.09 to 1.10 Å", "H9": "1 N at 1.03 Å, facing 1 N at 1.95 Å (N–H···N 178°)", "S": "1 C at 1.74 Å and 1 Ni at 2.15 Å (C–S–Ni 98°)"}, "lowest_mixture_of_other_formulas": [{"formula": "NH3", "space_group": "P2_13", "share_of_atoms": 0.432, "formation_energy_eV_per_atom": -0.365, "structure_is_from": "the Materials Project"}, {"formula": "(NH4)2S", "space_group": "Fm-3m", "share_of_atoms": 0.297, "formation_energy_eV_per_atom": -0.377, "structure_is_from": "OQMD"}, {"formula": "C", "share_of_atoms": 0.216}, {"formula": "NiS", "space_group": "P6_3/mmc", "share_of_atoms": 0.054, "formation_energy_eV_per_atom": -0.506}], "energy_above_that_mixture_meV_per_atom": 200}, "measured": ["Measured at 180 K: a = 5.668 Å, b = 7.623 Å, c = 8.031 Å, α = 91.36°, β = 94.19° and γ = 96.79° (Burrows et al., CrystEngComm, 2002; COD 7216585). The relaxed volume is 5.9% smaller. In the measured cell, the relaxed fractional coordinates put every atom but H within 0.12 Å of its measured place, and every H within 0.31 Å. A measured place of H is often rough, above all where it was found with X-rays, which hardly see H and put it too near the atom that it is bonded to.", "Measured: volume 9.28 Å³/atom (180 K, diffraction)."], "structure": {"cell": {"a": 5.578, "b": 7.397, "c": 7.882, "alpha": 90.24, "beta": 93.1, "gamma": 95.39}, "sites": [["Ni", "1a", 0, 0, 0], ["C", "2i", 0.1161, 0.1432, 0.684], ["C", "2i", 0.1691, 0.6922, 0.1713], ["C", "2i", 0.3266, 0.6171, 0.6731], ["C", "2i", 0.3606, 0.1275, 0.273], ["N", "2i", 0.0944, 0.8749, 0.2077], ["N", "2i", 0.2914, 0.9619, 0.3159], ["N", "2i", 0.4823, 0.7716, 0.6193], ["H", "2i", 0.0182, 0.6067, 0.112], ["H", "2i", 0.0664, 0.2119, 0.5665], ["H", "2i", 0.1643, 0.0084, 0.6533], ["H", "2i", 0.1618, 0.657, 0.7271], ["H", "2i", 0.2271, 0.6312, 0.2909], ["H", "2i", 0.2683, 0.2194, 0.7517], ["H", "2i", 0.2771, 0.5268, 0.5642], ["H", "2i", 0.3181, 0.7059, 0.087], ["H", "2i", 0.4206, 0.8394, 0.5144], ["H", "2i", 0.4223, 0.5411, 0.769], ["S", "2i", 0.2489, 0.225, 0.0879]], "relaxed_in": "r²SCAN+rVV10", "before_relaxation": {"source": "a measured one from the Crystallography Open Database", "space_group": "P-1", "cell": {"a": 5.668, "b": 7.623, "c": 8.031, "alpha": 91.36, "beta": 94.19, "gamma": 96.79}, "sites": [["Ni", "1a", 0, 0, 0], ["C", "2i", 0.1185, 0.149, 0.6955], ["C", "2i", 0.1684, 0.7017, 0.1627], ["C", "2i", 0.3334, 0.6204, 0.6605], ["C", "2i", 0.3576, 0.1244, 0.2764], ["N", "2i", 0.0901, 0.8768, 0.2016], ["N", "2i", 0.2854, 0.9635, 0.3164], ["N", "2i", 0.4763, 0.7796, 0.6166], ["H", "2i", 0.0344, 0.6237, 0.1071], ["H", "2i", 0.0733, 0.2054, 0.5915], ["H", "2i", 0.1707, 0.034, 0.6694], ["H", "2i", 0.1986, 0.6517, 0.72], ["H", "2i", 0.2233, 0.6491, 0.2665], ["H", "2i", 0.249, 0.2244, 0.7579], ["H", "2i", 0.2737, 0.5509, 0.5587], ["H", "2i", 0.299, 0.717, 0.0888], ["H", "2i", 0.418, 0.836, 0.534], ["H", "2i", 0.4309, 0.5507, 0.7326], ["S", "2i", 0.248, 0.2231, 0.0992]]}}, "notes_on_the_results": {"notes": ["DFT reaches this structure both by itself and after a learned potential has taken the relaxation's first steps. No distortion of lower symmetry was looked for, except any that an order of spins or orbitals brings, so the crystal may be unstable against one.", "Its volume ends 6% smaller than in the measured structure from which it began. The calculation leaves out thermal and zero-point expansion.", "The strongest bonds, judged by their lengths, form separate NiC₈N₆H₂₀S₂ groups, and the shortest contact between those is N–H at 1.95 Å. Between atoms other than H it is N–N at 2.98 Å.", "No moments survive from a start with parallel spins.", "The band gap is indirect, from the zone-boundary point k = (0, 0.5, 0) to a point near k = (−0.28, 0.12, 0.28). The least direct gap lies at Γ. Here k is in the reciprocal axes of the conventional cell.", "In our tests on crystals of molecules, so narrow a gap in r²SCAN+rVV10 was typically 40 to 50% narrower than HSE06's."]}, "run_times": {"relaxation_and_ground_state": ["The learned potential PET-OMat, first guess at the structure, which DFT may not use (37 atoms): 21 s on 4 vCPUs (AMD EPYC).", "r²SCAN+rVV10 single point, 2 runs (37 atoms, spin-polarised): 10 s (24 k-points) and 11 s (36 k-points) on 16 vCPUs (AMD EPYC).", "r²SCAN+rVV10 relaxation, 4 runs (37 atoms): from 9 s (36 k-points, 2 steps) to 21 s (24 k-points, 15 steps) on 16 vCPUs (AMD EPYC), summing to 63 s.", "r²SCAN+rVV10 single point with band energies, 2 runs (37 atoms, 36 k-points): 9 s (bands at 53 k-points) and 12 s (bands at 125 k-points) on 16 vCPUs (AMD EPYC).", "Together these used 29 vCPU-minutes."]}}